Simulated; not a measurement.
{"formula": "SrTcH9", "space_group": "P6_3/mmc", "property": "refractive index and optical absorption", "method": {"name": "r²SCAN by independent particles, moved to HSE06's gap, without excitons, local fields, phonons or spin–orbit coupling", "program": "dft", "known_error": "In our tests on 54 crystals with direct gaps over 1.2 eV, it missed the refractive index measured below the gap by 3% on average, while Abbe numbers were about a quarter too high, and absorption near the edge was often only half the measured."}, "notes": ["The remaining notes are on the crystal's structure and ground state.", "The gap in r²SCAN is typically 20 to 30% too narrow, by our tests."], "caution": "Some of these results are doubtful; see the notes after them.", "structure": {"cell": {"a": 5.008, "c": 9.181}, "sites": [["Sr", "2a", 0, 0, 0], ["Tc", "2c", "1/3", "2/3", 0.25], ["H", "6h", 0.1447, 0.2894, 0.25], ["H", "12k", 0.4711, 0.9422, 0.1213]], "relaxed_in": "r²SCAN", "starting_structure": "a guess, made by putting other elements into another crystal's structure, and relaxing or resizing it with learned potentials"}, "values": {"refractive_index_at_long_wavelengths": 2.0, "electronic_permittivity": 4.0, "refractive_index_at_589_nm": 2.05, "refractive_index_at_589_nm_by_polarisation": {"across c": 2.02, "along c": 2.11}, "birefringence_at_long_wavelengths": 0.072, "birefringence_at_589_nm": 0.084, "abbe_number": 28, "onset_of_direct_absorption_at_1_per_μm_eV": 4.93, "onset_above_band_gap_eV": 0.64, "onset_of_direct_absorption_at_10_per_μm_eV": 5.49, "direct_absorption_at_589_nm_per_μm": 0, "efficiency_of_an_ideal_solar_cell_0.5_μm_thick_by_direct_absorption_percent": 0.0}, "ground_state": {"method": "r²SCAN", "program": "dft", "energy_above_hull_meV_per_atom": 0, "magnetic_order": "none"}, "notes_on_the_results": {"notes": ["Every transition is moved up by 0.66 eV, which makes the least direct gap 4.29 eV, as in HSE06. That is also its band gap.", "The transition across r²SCAN's least direct gap, at Γ, is weak: its Kane energy 2|p|²/m is 0.03 eV, as a mean over polarisations (0.05 across c and 0.00 along c). That is summed over the 2 transitions within about 0.03 eV of the lowest. The first transition at that point whose mean Kane energy is 1 eV or more lies 0.62 eV higher.", "Direct absorption that is under 1 per μm, but can still matter in a thick piece, begins at the least direct gap of 4.29 eV.", "Some polarisation reaches 1 per μm at 4.89 eV, and at 5.32 eV all of them do, a spread of 0.43 eV. By axis, it is first reached at 5.32 eV across c and 4.89 eV along c.", "Up to 11 eV, the mean ε₂, smoothed by 0.1 eV, has peaks of 8.5 at 6.7 eV, 5.0 at 9.6 eV and 4.9 at 10.5 eV.", "Spin–orbit coupling, which is left out, narrows the band gap by 0.08 eV, and may move the onsets by as much.", "The onsets share the error of HSE06's gap. In our tests on crystals other than halides to which it gave 4 to 6 eV, HSE06 missed 14 measured band gaps by 0.4 eV on average, nearly always too narrow, and 28 edges of absorption by as much, either way."]}, "run_times": {"this_property": ["HSE06 single point (22 atoms, 32 k-points): 9 s on 16 vCPUs (AMD EPYC).", "r²SCAN single point with independent-particle optics (22 atoms, 108 k-points, 105 bands, k·p interpolation between the k-points): 39 s on 4 vCPUs (AMD EPYC).", "r²SCAN single point with independent-particle optics (22 atoms, 108 k-points, 1 k-point for the optics, 53 empty bands): 8 s on 4 vCPUs (AMD EPYC).", "Together these used 5.5 vCPU-minutes."]}}